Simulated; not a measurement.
{"formula": "FePt3Sb8", "space_group": "P2/m", "property": "Bader charges", "method": {"name": "r²SCAN, with Bader's analysis of the density", "program": "our DFT code", "known_error": "In our tests on over 100 crystals, our DFT code's and VASP's mean charges of an element differed by 0.01 e in the median, and by about 0.3 e at most, in perchlorates, where our DFT code's match a calculation with all the electrons."}, "notes": ["Sites are numbered by element in the order of the structure's list, and are given only where an element's atoms differ by 0.05 e or more.", "A Bader charge is not an oxidation state: in a salt it's usually smaller, and in an alloy it also counts how the atoms share the space.", "Our own script averages the atoms' charges, and gives any maximum of the density on a bond between two like atoms of a non-metal or metalloid to those atoms.", "Electrons between the atoms, as in an electride, count as an atom's unless the density has a maximum there.", "The values leave out spin–orbit coupling.", "The remaining notes are on the crystal's structure and ground state.", "r²SCAN puts the magnetic metals Cr, Fe and Co too low in energy beside many of their compounds, so one that has been made can seem unstable, most of all where that element is among its competing phases.", "r²SCAN can give a metal moments that are too large, or that the real one lacks, and can choose the wrong order."], "values": {"mean_charges_e": {"Fe": 0.07, "Pt": -0.91, "Sb": 0.33}, "charges_of_unlike_sites_e": {"Sb1": 0.45, "Sb2": 0.3, "Sb3": 0.11, "Sb4": 0.46}, "mean_basin_volumes_Å3": {"Fe": 13.8, "Pt": 22.9, "Sb": 24.4}}, "structure": {"cell": {"a": 5.371, "b": 3.974, "c": 13.03, "beta": 89.63}, "sites": [["Fe", "1a", 0, 0, 0], ["Pt", "1c", 0, 0, 0.5], ["Pt", "2n", 0.5027, 0.5, 0.2487], ["Sb", "2m", 0.2064, 0, 0.3134], ["Sb", "2m", 0.2043, 0, 0.8246], ["Sb", "2n", 0.2806, 0.5, 0.0643], ["Sb", "2n", 0.2902, 0.5, 0.5671]], "relaxed_in": "r²SCAN", "starting_structure": "a calculated one, made by putting other elements into a structure from the Materials Project or the Crystallography Open Database and relaxing it with the learned potential PET-OMat"}, "ground_state": {"method": "r²SCAN", "program": "our DFT code", "energy_above_hull_meV_per_atom": 32, "magnetic_order": "antiferromagnetic"}, "run_times": {"this_property": ["Our DFT code, r²SCAN single point with Bader charges (24 atoms, 162 k-points, spin-polarised): 2.1 min on 16 vCPUs (AMD EPYC)."]}}